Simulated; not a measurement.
{"formula": "Ba2ScAlO5", "space_group": "Cm", "property": "elastic stiffness", "method": {"name": "r²SCAN, from the stresses under small strains with the atoms relaxed, at 0 K", "program": "dft", "known_error": "In our tests of r²SCAN on semiconductors and insulators without moments, the bulk modulus was typically 6% from the measured one (167 crystals), and the shear modulus 4%, mostly too high (57)."}, "notes": ["The remaining notes are on the crystal's structure and ground state.", "The gap in r²SCAN is typically 20 to 30% too narrow, by our tests."], "caution": "Some of these results are doubtful; see the notes after them.", "structure": {"cell": {"a": 10.069, "b": 5.774, "c": 14.472, "beta": 90.61}, "sites": [["Ba", "2a", 0, 0, 0], ["Ba", "2a", 0.0024, 0, 0.2993], ["Ba", "2a", 0.3193, 0, 0.1497], ["Ba", "2a", 0.3504, 0, 0.658], ["Ba", "2a", 0.667, 0, 0.8343], ["Ba", "2a", 0.6768, 0, 0.4601], ["Sc", "2a", 0.008, 0, 0.5373], ["Sc", "2a", 0.3309, 0, 0.9075], ["Sc", "2a", 0.3377, 0, 0.3909], ["Al", "2a", 0.6447, 0, 0.0516], ["Al", "2a", 0.647, 0, 0.2439], ["Al", "2a", 0.9906, 0, 0.7732], ["O", "2a", 0.1653, 0, 0.7881], ["O", "2a", 0.1976, 0, 0.5095], ["O", "2a", 0.489, 0, 0.9925], ["O", "2a", 0.4933, 0, 0.3026], ["O", "2a", 0.9226, 0, 0.6606], ["O", "4b", 0.1182, 0.2871, 0.1475], ["O", "4b", 0.2372, 0.2665, 0.9845], ["O", "4b", 0.242, 0.2673, 0.311], ["O", "4b", 0.4252, 0.2499, 0.8236], ["O", "4b", 0.4386, 0.2415, 0.4714]], "relaxed_in": "r²SCAN", "starting_structure": "a calculated one from the Alexandria database"}, "values": {"bulk_modulus_GPa": null, "shear_modulus_GPa": null, "young_modulus_GPa": null, "poisson_ratio": null, "elastically_stable": null, "elastic_constants_GPa": null, "density_g_per_cm3": 5.05}, "ground_state": {"method": "r²SCAN", "program": "dft", "energy_above_hull_meV_per_atom": 71, "magnetic_order": "none"}, "notes_on_the_results": {"notes": ["A strain of about 1% moves atoms by up to 1.36 Å, and that cell ends about 13 meV per atom below the relaxed crystal. So the crystal is unstable, or only a small barrier keeps it from a lower structure, and there are no reliable elastic constants. Atoms of the site O5, counting that element's sites in the structure's order, move furthest, one of them roughly along a, under the strain ε₂ = −1%, ε₄ = +1.5% (x along a and y in the plane of a and b).", "A linear fit to the stresses all the same gives, in GPa, C₁₁ = 176, C₁₂ = 59.2, C₁₃ = 38.0, C₂₂ = 197, C₂₃ = 31.9, C₃₃ = 131, C₄₄ = 26.9, C₅₅ = 43.2, C₆₆ = 45.0, C₁₅ = 1.8, C₂₅ = 0.0, C₃₅ = −1.4, C₄₆ = 0.5 (atoms relaxed under strains of about 1%, x along a and y in the plane of a and b). Hill's mean of those gives a bulk modulus of 82.7 GPa and a shear modulus of 45.6 GPa. These numbers may be far off, and don't count as results.", "That fit includes the lower structure's stress, so its numbers aren't this crystal's."]}, "run_times": {"this_property": ["r²SCAN relaxation in a fixed cell for the elastic constants, 8 runs (27 atoms, 50 k-points): from 31 s (7 steps) to 6.7 min (13 steps) on 16 vCPUs, summing to 19 min."]}}